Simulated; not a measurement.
{"formula": "ZnO", "space_group": "I4/m", "property": "spin–orbit splittings at the band edges", "method": {"name": "r²SCAN with spin–orbit coupling", "program": "dft", "known_error": "In our tests on 11 semiconductors with no atom heavier than tellurium, r²SCAN's split-off energies were typically 5% under the measured ones (in Carrier and Wei, arXiv:cond-mat/0403409), while its gaps are usually too narrow, and its spin splittings have had only one test against measurement (Sakano et al., arXiv:1205.3005)."}, "notes": ["The bands, and so the gap, were made self-consistent with spin–orbit coupling, with no atom moved.", "The crystal has an inversion, which with time reversal keeps every level twofold, so no band's spins are split.", "The remaining notes are on the crystal's structure and ground state.", "The gap of an oxide of Zn, Cd, In or tetravalent Sn in r²SCAN is often half the real one."], "caution": "The crystal's structure or ground state is in some doubt; see the notes after the results.", "structure": {"cell": {"a": 8.197, "c": 3.338}, "sites": [["Zn", "8h", 0.1158, 0.2912, 0], ["O", "8h", 0.1156, 0.7121, 0]], "relaxed_in": "r²SCAN", "starting_structure": "a calculated one from the Alexandria database"}, "values": {"r²SCAN_gap_without_the_coupling_eV": 1.51, "r²SCAN_gap_with_the_coupling_eV": 1.51, "valence_top_at": "Γ", "conduction_bottom_at": "Γ", "valence_spin_splitting_meV": 0, "valence_spin_splitting_coefficient_α_eV_Å": 0, "conduction_spin_splitting_meV": 0, "conduction_spin_splitting_coefficient_α_eV_Å": 0}, "measured": ["Measured on ZnO (hexagonal): band gap 3.2 eV (300 K, direct).", "Measured on ZnO (P63mc): band gap 3.44 eV (0 K, direct).", "Measured on ZnO (P63mc): band gap 3.2 eV (bulk)."], "ground_state": {"method": "r²SCAN", "program": "dft", "energy_above_hull_meV_per_atom": 116, "magnetic_order": "none"}, "notes_on_the_results": {"notes": ["Without the coupling, neither edge is a threefold level that lies clear of the other bands, so no split-off energy is given.", "The remaining notes are on the crystal's structure and ground state.", "The crystal lies 116 meV per atom above another structure of this formula, a measured one (COD 2300450) in space group P6_3mc."]}, "run_times": {"this_property": ["r²SCAN+SOC single point with band energies (8 atoms, 81 k-points, with a search for the band edges over many further k-points): 7 s on 16 vCPUs (Intel Xeon)."]}}